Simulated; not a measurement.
{"formula": "NaLaGa4S8", "space_group": "Fddd", "property": "refractive index and optical absorption", "method": {"name": "r²SCAN by independent particles, moved to HSE06's gap, without excitons, local fields, phonons or spin–orbit coupling", "program": "dft", "known_error": "In our tests on 54 crystals with direct gaps over 1.2 eV, it missed the refractive index measured below the gap by 3% on average, while Abbe numbers were about a quarter too high, and absorption near the edge was often only half the measured."}, "notes": ["r²SCAN misplaces the f levels of La, so the transitions from or to them are unreliable.", "The onsets share the error of HSE06's gap. In our tests on 150 semiconductors to which it gave 1 to 4 eV, HSE06 missed the measured gap by 0.3 eV on average, and was up to about 1 eV too narrow in ionic ones.", "The remaining notes are on the crystal's structure and ground state.", "The gap in r²SCAN is typically 20 to 30% too narrow, by our tests."], "structure": {"origin_choice": 2, "cell": {"a": 12.205, "b": 20.365, "c": 20.518}, "sites": [["Na", "16g", 0.125, 0.125, 0.3719], ["La", "8a", 0.125, 0.125, 0.125], ["La", "8b", 0.125, 0.125, 0.625], ["Ga", "32h", 0.0855, 0.3047, 0.2501], ["Ga", "32h", 0.1244, 0.2612, 0.7522], ["S", "32h", 0.0034, 0.3438, 0.4974], ["S", "32h", 0.0022, 0.0016, 0.0838], ["S", "32h", 0.0042, 0.0019, 0.5834], ["S", "32h", 0.0149, 0.0802, 0.751]], "relaxed_in": "r²SCAN", "starting_structure": "a calculated one from the Materials Project"}, "values": {"refractive_index_at_long_wavelengths": 2.29, "electronic_permittivity": 5.26, "refractive_index_at_589_nm": 2.39, "refractive_index_at_589_nm_by_polarisation": {"along a": 2.47, "along b": 2.38, "along c": 2.32}, "birefringence_at_long_wavelengths": 0.124, "birefringence_at_589_nm": 0.142, "abbe_number": 18, "onset_of_direct_absorption_at_1_per_μm_eV": 3.85, "onset_above_band_gap_eV": 0.63, "onset_of_direct_absorption_at_10_per_μm_eV": 4.23, "direct_absorption_at_589_nm_per_μm": 0, "efficiency_of_an_ideal_solar_cell_0.5_μm_thick_by_direct_absorption_percent": 0.3}, "ground_state": {"method": "r²SCAN", "program": "dft", "energy_above_hull_meV_per_atom": 0, "magnetic_order": "none"}, "notes_on_the_results": {"notes": ["Every transition is moved up by 0.65 eV, which makes the least direct gap 3.22 eV, as in HSE06. That is also its band gap.", "The transition across r²SCAN's least direct gap, at Γ, is forbidden or nearly so: its Kane energy 2|p|²/m is under 0.01 eV. The first transition at that point whose mean Kane energy is 1 eV or more lies 1.09 eV higher.", "Direct absorption that is under 1 per μm, but can still matter in a thick piece, begins at the least direct gap of 3.22 eV.", "Some polarisation reaches 1 per μm at 3.77 eV, and at 4.01 eV all of them do, a spread of 0.23 eV. By axis, it is first reached at 3.77 eV along a, 3.97 eV along b and 4.01 eV along c.", "Up to 10 eV, the mean ε₂, smoothed by 0.1 eV, has a peak of 9.5 at 6.5 eV."]}, "run_times": {"this_property": ["HSE06 single point with band energies (56 atoms, 4 k-points, bands at 3 k-points): 43 s on 32 vCPUs (AMD EPYC).", "r²SCAN single point with independent-particle optics (56 atoms, 16 k-points, 8-point k-mesh for the optics, 524 bands, k·p interpolation between the k-points): 66 s on 16 vCPUs (AMD EPYC).", "r²SCAN single point with independent-particle optics (56 atoms, 16 k-points, 1 k-point for the optics, 154 empty bands): 50 s on 16 vCPUs (AMD EPYC).", "Together these used 54 vCPU-minutes."]}}